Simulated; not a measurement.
{"formula": "C15H10Cl2O", "space_group": "P-1", "property": "electric field gradients and quadrupole couplings", "method": {"name": "r²SCAN+rVV10", "program": "dft", "known_error": "In our tests on 74 crystals, 83 quadrupole couplings of various elements lay typically 10% from the measured ones, and within 25% four times in five, though small ones can be far off."}, "notes": ["The gradients are for atoms at rest. Vzz is the tensor's principal value of largest size. A coupling is the size of eQVzz/h, for the isotope's tabulated quadrupole moment Q (Stone, IAEA, INDC(NDS)-0833, 2021). A site's number counts its element's sites in the structure's order.", "Our tests had no ²H. Where water or a CH₃, NH₃ or NH₄ group turns, a measured coupling is an average, and can be far smaller.", "The remaining notes are on the crystal's structure and ground state.", "In a crystal of molecules, the gap in r²SCAN+rVV10 was typically 35 to 45% narrower than by G₀W₀ in our tests."], "values": {"sites": {"C1": {"Vzz_1e21_V_per_m2": 4.47, "asymmetry": 0.19}, "C2": {"Vzz_1e21_V_per_m2": 2.9, "asymmetry": 0.23}, "C3": {"Vzz_1e21_V_per_m2": 4.01, "asymmetry": 0.32}, "C4": {"Vzz_1e21_V_per_m2": -3.57, "asymmetry": 0.64}, "C5": {"Vzz_1e21_V_per_m2": 3.11, "asymmetry": 0.07}, "C6": {"Vzz_1e21_V_per_m2": 2.57, "asymmetry": 0.28}, "C7": {"Vzz_1e21_V_per_m2": 2.34, "asymmetry": 0.46}, "C8": {"Vzz_1e21_V_per_m2": 2.53, "asymmetry": 0.24}, "C9": {"Vzz_1e21_V_per_m2": 2.59, "asymmetry": 0.25}, "C10": {"Vzz_1e21_V_per_m2": 2.93, "asymmetry": 0.25}, "C11": {"Vzz_1e21_V_per_m2": 3.28, "asymmetry": 0.1}, "C12": {"Vzz_1e21_V_per_m2": 3.08, "asymmetry": 0.04}, "C13": {"Vzz_1e21_V_per_m2": 3.16, "asymmetry": 0.07}, "C14": {"Vzz_1e21_V_per_m2": -3.69, "asymmetry": 0.56}, "C15": {"Vzz_1e21_V_per_m2": 2.61, "asymmetry": 0.29}, "H1": {"Vzz_1e21_V_per_m2": 2.86, "asymmetry": 0.06, "isotope": "2H", "quadrupole_coupling_size_MHz": 0.197, "highest_NQR_line_MHz": 0.151}, "H2": {"Vzz_1e21_V_per_m2": 2.74, "asymmetry": 0.04, "isotope": "2H", "quadrupole_coupling_size_MHz": 0.19, "highest_NQR_line_MHz": 0.144}, "H3": {"Vzz_1e21_V_per_m2": 2.89, "asymmetry": 0.07, "isotope": "2H", "quadrupole_coupling_size_MHz": 0.2, "highest_NQR_line_MHz": 0.153}, "H4": {"Vzz_1e21_V_per_m2": 2.85, "asymmetry": 0.05, "isotope": "2H", "quadrupole_coupling_size_MHz": 0.197, "highest_NQR_line_MHz": 0.15}, "H5": {"Vzz_1e21_V_per_m2": 2.81, "asymmetry": 0.08, "isotope": "2H", "quadrupole_coupling_size_MHz": 0.194, "highest_NQR_line_MHz": 0.15}, "H6": {"Vzz_1e21_V_per_m2": 2.85, "asymmetry": 0.06, "isotope": "2H", "quadrupole_coupling_size_MHz": 0.197, "highest_NQR_line_MHz": 0.151}, "H7": {"Vzz_1e21_V_per_m2": 2.85, "asymmetry": 0.06, "isotope": "2H", "quadrupole_coupling_size_MHz": 0.197, "highest_NQR_line_MHz": 0.15}, "H8": {"Vzz_1e21_V_per_m2": 2.89, "asymmetry": 0.05, "isotope": "2H", "quadrupole_coupling_size_MHz": 0.2, "highest_NQR_line_MHz": 0.152}, "H9": {"Vzz_1e21_V_per_m2": 2.83, "asymmetry": 0.08, "isotope": "2H", "quadrupole_coupling_size_MHz": 0.196, "highest_NQR_line_MHz": 0.15}, "H10": {"Vzz_1e21_V_per_m2": 2.85, "asymmetry": 0.08, "isotope": "2H", "quadrupole_coupling_size_MHz": 0.197, "highest_NQR_line_MHz": 0.151}, "O": {"Vzz_1e21_V_per_m2": -17.4, "asymmetry": 0.15, "isotope": "17O", "quadrupole_coupling_size_MHz": 10.7, "highest_NQR_line_MHz": 3.21}, "Cl1": {"Vzz_1e21_V_per_m2": 35.0, "asymmetry": 0.12, "Vzz_axis": "towards a neighbouring C", "isotope": "35Cl", "quadrupole_coupling_size_MHz": 69.2, "highest_NQR_line_MHz": 34.7}, "Cl2": {"Vzz_1e21_V_per_m2": 34.5, "asymmetry": 0.16, "Vzz_axis": "towards a neighbouring C", "isotope": "35Cl", "quadrupole_coupling_size_MHz": 68.1, "highest_NQR_line_MHz": 34.2}}}, "structure": {"cell": {"a": 5.83, "b": 7.149, "c": 14.552, "alpha": 102, "beta": 95.1, "gamma": 93.11}, "sites": [["C", "2i", -0.0008, 0.206, 0.4623], ["C", "2i", 0.0163, 0.0714, 0.2918], ["C", "2i", 0.0684, 0.6373, 0.3773], ["C", "2i", 0.0838, 0.0309, 0.7951], ["C", "2i", 0.1025, 0.519, 0.2084], ["C", "2i", 0.114, 0.903, 0.6309], ["C", "2i", 0.152, 0.7069, 0.4679], ["C", "2i", 0.1977, 0.5436, 0.3025], ["C", "2i", 0.2217, 0.4368, 0.1338], ["C", "2i", 0.3099, 0.1116, 0.8071], ["C", "2i", 0.3416, 0.9827, 0.642], ["C", "2i", 0.4161, 0.477, 0.3202], ["C", "2i", 0.4365, 0.0878, 0.7297], ["C", "2i", 0.4381, 0.3744, 0.1539], ["C", "2i", 0.465, 0.6089, 0.7535], ["H", "2i", 0.0666, 0.4318, 0.8063], ["H", "2i", 0.1118, 0.3432, 0.6426], ["H", "2i", 0.1476, 0.4189, 0.0614], ["H", "2i", 0.1921, 0.134, 0.3009], ["H", "2i", 0.3332, 0.7016, 0.491], ["H", "2i", 0.2988, 0.664, 0.7401], ["H", "2i", 0.3849, 0.1904, 0.8759], ["H", "2i", 0.3884, 0.8485, 0.2614], ["H", "2i", 0.445, 0.9654, 0.583], ["H", "2i", 0.4928, 0.4909, 0.3922], ["O", "2i", 0.2112, 0.222, 0.4779], ["Cl", "2i", 0.0729, 0.9393, 0.1074], ["Cl", "2i", 0.4094, 0.7295, 0.9381]], "relaxed_in": "r²SCAN+rVV10", "starting_structure": "a measured one from the Crystallography Open Database"}, "ground_state": {"method": "r²SCAN+rVV10", "program": "dft", "energy_above_hull_meV_per_atom": 218, "magnetic_order": "none"}, "notes_on_the_results": {"notes": ["By Löwdin's projections, Cl1's p orbital along the axis of Vzz holds 1.28 electrons, and the two across it 1.94 each on average; Cl2's p orbital along the axis of Vzz holds 1.28 electrons, and the two across it 1.93 each on average. These counts move charge from anions to cations, so they compare only between sites with like neighbours, and to about 0.03 electron. In our tests such counts followed large changes of a gradient, but not always those of about 10%."]}, "run_times": {"this_property": ["r²SCAN+rVV10 single point with electric field gradients (56 atoms, 72 k-points): 24 s on 16 vCPUs (Intel Xeon).", "r²SCAN+rVV10 single point (56 atoms, 72 k-points): 46 s on 16 vCPUs (Intel Xeon).", "Together these used 19 vCPU-minutes."]}}